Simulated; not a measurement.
{"formula": "SrHfS3", "space_group": "P2_1/m", "property": "relaxed structure and formation energy", "method": {"name": "r²SCAN", "program": "dft", "known_error": "On compounds other than oxides and halides in our tests, it missed measured formation enthalpies by 0.06 eV per atom and volumes by 1.6% on average. Its competing phases and elements may have used any of our builds. Put on one zero, their energies agreed within 0.13 meV per atom in nine of ten, but about one magnetic run in fifty ended in another state."}, "notes": ["A learned potential took the relaxation's first steps, and DFT finished it. No distortion of lower symmetry was looked for, except any that an order of spins or orbitals brings, so the crystal may be unstable against one.", "The values with spin–orbit coupling rest on a further run, with no atom moved. All the others leave it out.", "The hull is built from a list of measured and predicted phases of these elements, in the same method. Most of those were relaxed by a learned potential and then loosely by DFT, which in a few left the potential's cell as it was.", "In our tests the cohesive energies of 22 transition metals missed by 0.4 eV per atom on average, and a compound carries its elements' errors in proportion.", "A label such as S1 counts that element's sites, in the structure's order.", "The gap in r²SCAN is typically 20 to 30% too narrow, by our tests."], "values": {"formation_energy_eV_per_atom": -2.03, "energy_above_hull_meV_per_atom": 68, "cohesive_energy_eV_per_atom": 5.43, "band_gap_eV": 1.32, "gap_is_direct": false, "least_direct_gap_eV": 1.34, "density_g_per_cm3": 4.91, "volume_Å3_per_atom": 24.49, "magnetic_order": "none", "formation_energy_with_spin_orbit_eV_per_atom": -2.028, "band_gap_with_spin_orbit_eV": 1.32, "least_direct_gap_with_spin_orbit_eV": 1.34, "dimensions_of_bonding": 3, "is_polar": false, "nearest_neighbours_Å": {"Hf–S": 2.38, "Sr–S": 2.9}, "neighbours": {"Sr": "7 S at 2.90 to 3.11 Å", "Hf": "6 S (1 at 2.38, 2 at 2.53 and 3 at 2.65 Å) [HfS₆ octahedron, uneven bonds, angles 80 to 101°]", "S1": "2 Hf at 2.53 Å (97° apart) and 2 Sr at 3.09 Å", "S2": "1 Hf at 2.38 Å and 3 Sr (2 at 2.90 and 1 at 3.11 Å)", "S3": "3 Hf at 2.65 Å and 2 Sr at 3.10 Å"}, "shortest_distances_of_other_pairs_Å": {"Sr–Hf": 3.78, "Sr–Sr": 3.79, "Hf–Hf": 3.79}, "lowest_mixture_of_other_formulas": [{"formula": "Sr2Hf3S8", "space_group": "C2/m", "share_of_atoms": 0.867, "formation_energy_eV_per_atom": -2.017, "structure_is_from": "Alexandria"}, {"formula": "SrS", "space_group": "Fm-3m", "share_of_atoms": 0.133, "formation_energy_eV_per_atom": -2.464, "structure_is_from": "the Materials Project"}], "energy_above_that_mixture_meV_per_atom": 47}, "structure": {"cell": {"a": 7.325, "b": 3.79, "c": 9.192, "beta": 106.34}, "sites": [["Sr", "2e", 0.2487, 0.25, 0.1826], ["Hf", "2e", 0.8119, 0.25, 0.3252], ["S", "2e", 0.4168, 0.25, 0.6724], ["S", "2e", 0.8063, 0.25, 0.065], ["S", "2e", 0.9257, 0.25, 0.6259]], "relaxed_in": "r²SCAN", "before_relaxation": {"source": "a calculated one from the Alexandria database", "space_group": "P2_1/m", "cell": {"a": 7.37, "b": 3.795, "c": 9.259, "beta": 106.76}, "sites": [["Sr", "2e", 0.2475, 0.25, 0.1823], ["Hf", "2e", 0.8132, 0.25, 0.3241], ["S", "2e", 0.416, 0.25, 0.6763], ["S", "2e", 0.8095, 0.25, 0.0652], ["S", "2e", 0.9246, 0.25, 0.6243]]}}, "notes_on_the_results": {"notes": ["Through its 7 S, Sr shares faces with 2 Sr and 1 Hf, edges with 2 Sr and 1 Hf, and corners with 8 Hf. Through its 6 S, Hf shares a face with 1 Sr, edges with 1 Sr and 4 Hf, and corners with 8 Sr.", "The formation energy is relative to fcc Sr (ferromagnetic in r²SCAN, unlike the real metal; the moments lower that metal by about 8 meV per Sr atom), hcp Hf and orthorhombic S₈.", "The crystal lies 68 meV per atom above another structure of this formula, one from OQMD in space group Pnma. That structure has a formation energy of −2.097 eV per atom and 22.8 Å³ per atom, and is listed with 20 atoms in its primitive cell. On its own mesh of k-points, that structure's gap is 1.0 eV in r²SCAN.", "No moments survive from a start with parallel spins.", "The band gap is indirect, from the zone-boundary point k = (0.5, 0, −0.5) to Γ. The least direct gap lies at Γ. Here k is in the reciprocal axes of the conventional cell."]}, "run_times": {"relaxation_and_ground_state": ["The learned potential PET-MAD, first guess at the structure, which DFT may not use (10 atoms): 14 s on 4 vCPUs (AMD EPYC).", "r²SCAN single point, 3 runs (10 atoms): from 8 s (30 k-points) to 22 s (160 k-points) on 4 vCPUs (Intel Xeon), summing to 45 s.", "r²SCAN relaxation (10 atoms, 36 k-points, 6 steps): 17 s on 4 vCPUs (Intel Xeon).", "r²SCAN single point with band energies (10 atoms, 36 k-points, bands at 100 k-points): 5 s on 16 vCPUs (AMD EPYC).", "r²SCAN single point with band energies (10 atoms, 36 k-points, bands at 36 k-points): 21 s on 4 vCPUs (Intel Xeon).", "r²SCAN+SOC single point with band energies (10 atoms, 30 k-points, bands at 13 k-points): 5 s on 16 vCPUs (AMD EPYC).", "Together these used 9.1 vCPU-minutes."]}}